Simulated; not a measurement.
{"formula": "Na2AcTcN4", "space_group": "Pmn2_1", "property": "relaxed structure and formation energy", "method": {"name": "r²SCAN", "program": "dft", "known_error": "On compounds other than oxides and halides in our tests, it missed measured formation enthalpies by 0.06 eV per atom and volumes by 1.6% on average."}, "notes": ["A learned potential took the relaxation's first steps, and DFT finished it. No distortion of lower symmetry was looked for, except any that an order of spins or orbitals brings, so the crystal may be unstable against one.", "The values with spin–orbit coupling rest on a further run, with no atom moved. All the others leave it out.", "The hull is built from a list of measured and predicted phases of these elements, in the same method. Most of those were relaxed by a learned potential and then loosely by DFT, which in a few left the potential's cell as it was.", "In our tests the cohesive energies of 22 transition metals missed by 0.4 eV per atom on average, and a compound carries its elements' errors in proportion.", "The density takes Tc's mass number as 98.", "A label such as N1 counts that element's sites, in the structure's order.", "The formation energy is relative to bcc Na, fcc Ac, hcp Tc and N₂ molecules.", "Our list of phases has no other structure of this formula, so none was compared.", "Technetium and actinium have no stable isotopes, so this crystal is radioactive.", "The gap in r²SCAN is typically 20 to 30% too narrow, by our tests."], "structure": {"cell": {"a": 7.191, "b": 6.756, "c": 5.727}, "sites": [["Na", "4b", 0.2392, 0.1395, 0], ["Ac", "2a", 0, 0.3901, 0.4909], ["Tc", "2a", 0, 0.6894, 0.0172], ["N", "2a", 0, 0.4217, 0.9733], ["N", "2a", 0, 0.7189, 0.3275], ["N", "4b", 0.2093, 0.7986, 0.9005]], "relaxed_in": "r²SCAN", "before_relaxation": {"source": "a calculated one from the Alexandria database", "space_group": "Pmn2_1", "cell": {"a": 7.238, "b": 6.842, "c": 5.77}, "sites": [["Na", "4b", 0.2409, 0.1403, 0], ["Ac", "2a", 0, 0.3884, 0.4907], ["Tc", "2a", 0, 0.6874, 0.0166], ["N", "2a", 0, 0.4209, 0.9655], ["N", "2a", 0, 0.7123, 0.3293], ["N", "4b", 0.2112, 0.799, 0.9032]]}}, "values": {"formation_energy_eV_per_atom": -0.649, "energy_above_hull_meV_per_atom": 5, "cohesive_energy_eV_per_atom": 4.54, "band_gap_eV": 2.34, "gap_is_direct": false, "least_direct_gap_eV": 2.37, "density_g_per_cm3": 5.1, "volume_Å3_per_atom": 17.39, "magnetic_order": "none", "formation_energy_with_spin_orbit_eV_per_atom": -0.648, "band_gap_with_spin_orbit_eV": 2.31, "least_direct_gap_with_spin_orbit_eV": 2.34, "dimensions_of_bonding": 3, "is_polar": true, "nearest_neighbours_Å": {"Tc–N": 1.79, "Na–N": 2.33, "Ac–N": 2.41}, "neighbours": {"Na": "4 N at 2.33 to 2.57 Å [NaN₄, with angles of 92 to 130°]", "Ac": "5 N at 2.41 to 2.97 Å and 4 Tc (1 at 3.38, 1 at 3.63 and 2 at 3.64 Å) [distorted AcN₅ trigonal bipyramid]", "Tc": "4 N (1 at 1.79, 2 at 1.80 and 1 at 1.83 Å), 4 Ac (1 at 3.38, 1 at 3.63 and 2 at 3.64 Å) and 4 Na (2 at 3.50 and 2 at 3.54 Å) [TcN₄ tetrahedron, angles 104 to 113°]", "N1": "1 Tc at 1.83 Å, 2 Na at 2.57 Å and 2 Ac at 2.77 and 2.97 Å", "N2": "1 Tc at 1.79 Å, 2 Na at 2.33 Å and 1 Ac at 2.41 Å", "N3": "1 Tc at 1.80 Å, 2 Na at 2.36 and 2.38 Å and 1 Ac at 2.50 Å"}, "shortest_distances_of_other_pairs_Å": {"Na–Na": 3.43, "Na–Ac": 3.69}, "lowest_mixture_of_other_formulas": [{"formula": "Na3TcN3", "space_group": "P2_1/c", "share_of_atoms": 0.583, "formation_energy_eV_per_atom": -0.39, "structure_is_by_analogy": true}, {"formula": "Ac3TcN5", "space_group": "I4/mcm", "share_of_atoms": 0.375, "formation_energy_eV_per_atom": -1.139, "structure_is_from": "OQMD"}, {"formula": "N2", "space_group": "Pa-3", "share_of_atoms": 0.042, "formation_energy_eV_per_atom": -0.016, "structure_is_from": "the Materials Project"}], "energy_above_that_mixture_meV_per_atom": 5}, "notes_on_the_results": {"notes": ["Through its 4 N, Na shares an edge with 1 Ac, and corners with 4 Na (Na–N–Na 84 to 107°), 3 Ac and 4 Tc. Through its 5 N, Ac shares edges with 2 Na and 1 Tc, and corners with 6 Na, 2 Ac (Ac–N–Ac 171°) and 3 Tc. Through its 4 N, Tc shares an edge with 1 Ac, and corners with 8 Na and 3 Ac.", "No moments survive from a start with parallel spins.", "The band gap is indirect, from the zone-boundary point k = (0.5, 0.5, 0.5) to a point near k = (0.5, 0.25, 0.4). At their nearest, the two edges' k-points lie 0.26 Å⁻¹ apart. The least direct gap lies at a point near k = (0.44, 0.33, 0.44). Here k is in the reciprocal axes of the conventional cell."]}, "run_times": {"relaxation_and_ground_state": ["The learned potential PET-MAD, first guess at the structure, which DFT may not use (16 atoms): 16 s on 4 vCPUs (AMD EPYC).", "r²SCAN single point, 3 runs (16 atoms): from 8 s (24 k-points) to 83 s (36 k-points, spin-polarised) on 4 vCPUs, summing to 2.4 min.", "r²SCAN relaxation (16 atoms, 36 k-points, 9 steps): 3.0 min on 4 vCPUs (Intel Xeon).", "r²SCAN single point with band energies (16 atoms, 36 k-points, bands at 74 k-points): 26 s on 16 vCPUs (Intel Xeon).", "r²SCAN single point with band energies, 4 runs (16 atoms, 36 k-points): from 12 s (bands at 5 k-points) to 39 s (bands at 35 k-points) on 4 vCPUs (AMD EPYC), summing to 87 s.", "r²SCAN+SOC single point with band energies (16 atoms, 24 k-points, bands at 15 k-points): 62 s on 16 vCPUs (Intel Xeon).", "Together these used 52 vCPU-minutes."]}}